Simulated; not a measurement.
{"formula": "Al2O3", "crystal": "Al2O3", "space_group": "R-3c", "property": "how much a point defect lowers the lattice thermal conductivity", "of": {"defect": "Co between the atoms", "charge": 1, "unpaired_electrons": 2, "masses_amu": {"Co": 58.9}, "1e20_per_cm3_as_percent_of_the_atoms": 0.085}, "series": ["Defects between the atoms in Al2O3, at a charge of +1, as scatterers of heat", "Co between the atoms in Al2O3, at each charge, as a scatterer of heat", "Co between the atoms in different crystals, at a charge of +1, as a scatterer of heat"], "method": {"programs": "VASP 6.6.1 for the forces, phono3py 4.13 for three-phonon scattering and the Boltzmann equation, FourPhonon 1.3 for four-phonon scattering, and our own scripts for the sum over the three lowest branches, isotope scattering (by Tamura's formula), relaxations, force constants and T-matrix", "steps": ["The defect's spin and starting structure were taken from a separate search of ours in VASP, among several structures.", "It was relaxed in r²SCAN in supercells of 80 and 160 sites, and from r²SCAN's structure in HSE06 and in PBEsol in 80, each at that method's own lattice constants, in a uniform background charge, with its spin held. Its distances and stretching constants are given for the large supercell in r²SCAN, and for the small one in the other two. ", "In each of those, force constants were calculated for the guest and its first neighbours, and for any far-moved or spin-bearing atoms and their neighbours, by moves of ±0.02 Å, with symmetry used for equivalent atoms. In r²SCAN's small supercell that was done for the nearest 15 atoms, out to about the second neighbours, and every method takes the outer ones' part from there. HSE06 and PBEsol take the change from the small supercell to the large one from r²SCAN. Further out, to about 8 Å, the change in the force constants comes from the defect's strain and the pure crystal's third-order constants.", "Each phonon's rate of scattering is the T-matrix's, which holds to all orders for one defect in an endless crystal (after Mingo and others, 2010). It's averaged over the defect's orientations, multiplied by the concentration, and added to the phonon's other rates. A rate that is given for a frequency is a weighted mean over the phonons within about 12% of it, each scaled to it as the fourth power (or within about 20% and as the square, for the pure crystal's). So near a sharp resonance it can be far from the rate at that very frequency. Mass and bonds interfere, so their separate parts don't add up to the whole. A resonance here is a frequency at which one scattering channel's phase shift rises through an odd multiple of π/2, where that channel scatters as strongly as it can. It may be sharp or very broad, and is counted only if the shift goes on by at least 0.1π before it falls back. The shifts are found with the crystal's spectrum smoothed over about 0.2% of its highest frequency, so a resonance that needs a sharper feature of that spectrum, such as a flat band's edge, isn't counted. In 200 tests on coarser grids of frequencies and wavevectors, 96% gave the same result within 3%. In the others the lowest resonance moved by up to 60%, or was found on only one grid.", "The pure crystal was relaxed in each method, at 0 K and with no thermal expansion. HSE06's was relaxed in r²SCAN with the hybrid's change in the forces and stress added, as found in a supercell of 80 atoms.", "Its harmonic force constants come from moving each atom by ±0.02 Å, in r²SCAN in a supercell of 160 atoms. HSE06's and PBEsol's are those, plus the method's own difference from r²SCAN in 80 atoms. Each supercell has one k-point, away from Γ, and a cutoff of 420 eV. The dipoles' long-range part has VASP's Born charges in PBEsol, and the electronic permittivity in r²SCAN from our DFT code. It's multiplied by 1.01 in HSE06 and 0.92 in PBEsol, as fitted to their distant force constants.", "Its third- and fourth-order constants were fitted to the forces in small, randomly shaken supercells, in r²SCAN and in PBEsol. HSE06 has no fit of its own. It takes r²SCAN's, with the third order multiplied by 0.99, the ratio of the two methods' cubic forces in one shaken supercell.", "The conductivity is the lattice's alone, with three-phonon, four-phonon and natural isotope scattering, and is a mean over directions unless one is named. Relaxation times were summed over a mesh of 2,535 wavevectors, except in the three lowest branches, which our own script summed over 6,000 distinct ones that crowd towards Γ. There the three- and four-phonon rates are interpolated, with the three-phonon ones near Γ calculated on meshes two and four times as fine. For longer waves than were calculated, both are taken to fall as the square of the frequency. What the full solution of the Boltzmann equation adds to the relaxation times' result was taken from a mesh of 441 wavevectors, and the tunnelling between branches was added."], "known_error": "This method missed our pass mark against measurements at 300 K. For 11 impurities that give few free carriers, r²SCAN's added thermal resistivity is typically off by a factor of 1.6, either way, where the mark was 1.5. The worst three are off by 2.5 to 3, and the conductivity itself typically by 22%. Of 21 pairs of their samples that differ clearly, 15 are in the right order. A twelfth impurity gave no result. No oxide or interstitial is in that check. It's much worse for dopants that give free carriers. For five in Si, 3C-SiC and GaN, the measured added resistivity is typically four times r²SCAN's, and can be far more, probably because the carriers' own scattering is left out. So these values aren't those of a crystal with that many free carriers. The change in the force constants is cut off beyond the nearest atoms, in every method alike. Against r²SCAN's own forces for a frozen sound wave, on ten dopants, that put the bonds' part of the scattering off by about 10% in the middle of the acoustic band, and by a typical factor of 1.5 (2.7 at worst) at the lowest frequencies tested, either way. Against published calculations of 12 defects, r²SCAN's added resistivity is within 40% for nine. For three shallow dopants it's about two to four times smaller than theirs, which we haven't explained."}, "results": {"r²SCAN": {"mean_conductivity_at_300_K_without_free_carriers_W_per_m_K": {"pure": 38.8, "1e17 per cm³": 38.8, "1e18 per cm³": 38.7, "1e19 per cm³": 37.3, "1e20 per cm³": 29.6, "1e21 per cm³": 15.5}, "defects_per_cm3_that_lower_it_by": {"a tenth": 3e+19, "half": 5.1e+20}, "with_1e20_defects_per_cm3": {"fall_at_300_K_percent": 24, "added_thermal_resistivity_at_300_K_m_K_per_kW": 8.0, "conductivity_at_300_K_with_part_of_the_scattering_W_per_m_K": {"the change of the bonds alone, as if the guest had no mass": 32.1}, "other_conductivities_W_per_m_K": {"across c, at 300 K": {"pure": 38.9, "with_defects": 29.7}, "along c, at 300 K": {"pure": 38.7, "with_defects": 29.5}, "at 200 K": {"pure": 76.0, "with_defects": 49.5}, "at 400 K": {"pure": 26.5, "with_defects": 21.9}, "at 600 K": {"pure": 16.7, "with_defects": 14.8}, "with boundaries that limit free paths to 20 nm, at 300 K": {"pure": 13.3, "with_defects": 10.8}, "with boundaries that limit free paths to 100 nm, at 300 K": {"pure": 22.5, "with_defects": 16.8}, "with boundaries that limit free paths to 1000 nm, at 300 K": {"pure": 32.2, "with_defects": 23.7}}, "below_which_half_of_the_heat_is_carried_by_relaxation_times_at_300_K": {"frequency_THz": {"pure": 5.1}, "free_path_nm": {"pure": 53}}, "mean_scattering_rates_of_phonons_at_300_K_per_ns": {"2 THz": {"by_the_defects": 1.1, "by_their_bonds_alone": 0.74, "in_the_pure_crystal": 33}, "3 THz": {"by_the_defects": 6.7, "by_their_bonds_alone": 4.1, "in_the_pure_crystal": 75}, "4 THz": {"by_the_defects": 32, "by_their_bonds_alone": 14, "in_the_pure_crystal": 130}, "6 THz": {"by_the_defects": 200, "by_their_bonds_alone": 74, "in_the_pure_crystal": 260}, "8 THz": {"by_the_defects": 140, "by_their_bonds_alone": 150, "in_the_pure_crystal": 360}, "12 THz": {"by_the_defects": 150, "by_their_bonds_alone": 160, "in_the_pure_crystal": 350}}}, "lowest_resonance": {"frequency_THz": 5.3}, "the_guest's_neighbours": [{"to": "6 O", "distance_Å": 2.05, "stretching_constant_eV_per_Å2": 7.4}, {"to": "2 Al", "distance_Å": 2.18, "stretching_constant_eV_per_Å2": 9.9}], "principal_stiffnesses_against_moving_that_atom_alone_eV_per_Å2": {"Co": [16.6, 16.6, 25.4]}}, "HSE06": {"mean_conductivity_at_300_K_without_free_carriers_W_per_m_K": {"pure": 36.7, "1e17 per cm³": 36.7, "1e18 per cm³": 36.5, "1e19 per cm³": 35.4, "1e20 per cm³": 28.4, "1e21 per cm³": 15.1}, "defects_per_cm3_that_lower_it_by": {"a tenth": 3.3e+19, "half": 5.6e+20}, "with_1e20_defects_per_cm3": {"fall_at_300_K_percent": 22, "added_thermal_resistivity_at_300_K_m_K_per_kW": 7.9, "conductivity_at_300_K_with_part_of_the_scattering_W_per_m_K": {"the change of the bonds alone, as if the guest had no mass": 30.7}, "other_conductivities_W_per_m_K": {"across c, at 300 K": {"pure": 36.7, "with_defects": 28.5}, "along c, at 300 K": {"pure": 36.6, "with_defects": 28.3}, "at 200 K": {"pure": 71.3, "with_defects": 47.5}, "at 400 K": {"pure": 25.2, "with_defects": 21.0}, "at 600 K": {"pure": 15.9, "with_defects": 14.2}, "with boundaries that limit free paths to 20 nm, at 300 K": {"pure": 12.9, "with_defects": 10.5}, "with boundaries that limit free paths to 100 nm, at 300 K": {"pure": 21.5, "with_defects": 16.2}, "with boundaries that limit free paths to 1000 nm, at 300 K": {"pure": 30.5, "with_defects": 22.8}}, "below_which_half_of_the_heat_is_carried_by_relaxation_times_at_300_K": {"frequency_THz": {"pure": 5.1}, "free_path_nm": {"pure": 51}}, "mean_scattering_rates_of_phonons_at_300_K_per_ns": {"2 THz": {"by_the_defects": 1.1, "by_their_bonds_alone": 0.73, "in_the_pure_crystal": 35}, "3 THz": {"by_the_defects": 6.6, "by_their_bonds_alone": 4.0, "in_the_pure_crystal": 80}, "4 THz": {"by_the_defects": 31, "by_their_bonds_alone": 14, "in_the_pure_crystal": 140}, "6 THz": {"by_the_defects": 200, "by_their_bonds_alone": 72, "in_the_pure_crystal": 280}, "8 THz": {"by_the_defects": 140, "by_their_bonds_alone": 150, "in_the_pure_crystal": 380}, "12 THz": {"by_the_defects": 150, "by_their_bonds_alone": 160, "in_the_pure_crystal": 380}}}, "lowest_resonance": {"frequency_THz": 5.4}, "the_guest's_neighbours": [{"to": "6 O", "distance_Å": 2.04, "stretching_constant_eV_per_Å2": 7.7}, {"to": "2 Al", "distance_Å": 2.18, "stretching_constant_eV_per_Å2": 9.5}], "principal_stiffnesses_against_moving_that_atom_alone_eV_per_Å2": {"Co": [17.1, 17.1, 25.1]}}, "PBEsol": {"mean_conductivity_at_300_K_without_free_carriers_W_per_m_K": {"pure": 35.9, "1e17 per cm³": 35.9, "1e18 per cm³": 35.8, "1e19 per cm³": 34.6, "1e20 per cm³": 27.6, "1e21 per cm³": 14.5}, "defects_per_cm3_that_lower_it_by": {"a tenth": 3.1e+19, "half": 5.3e+20}, "with_1e20_defects_per_cm3": {"fall_at_300_K_percent": 23, "added_thermal_resistivity_at_300_K_m_K_per_kW": 8.3, "conductivity_at_300_K_with_part_of_the_scattering_W_per_m_K": {"the change of the bonds alone, as if the guest had no mass": 29.9}, "other_conductivities_W_per_m_K": {"across c, at 300 K": {"pure": 36.1, "with_defects": 27.8}, "along c, at 300 K": {"pure": 35.5, "with_defects": 27.2}, "at 200 K": {"pure": 69.5, "with_defects": 45.8}, "at 400 K": {"pure": 24.7, "with_defects": 20.5}, "at 600 K": {"pure": 15.6, "with_defects": 13.9}, "with boundaries that limit free paths to 20 nm, at 300 K": {"pure": 12.7, "with_defects": 10.4}, "with boundaries that limit free paths to 100 nm, at 300 K": {"pure": 21.2, "with_defects": 15.9}, "with boundaries that limit free paths to 1000 nm, at 300 K": {"pure": 29.9, "with_defects": 22.3}}, "below_which_half_of_the_heat_is_carried_by_relaxation_times_at_300_K": {"frequency_THz": {"pure": 5.0}, "free_path_nm": {"pure": 49}}, "mean_scattering_rates_of_phonons_at_300_K_per_ns": {"2 THz": {"by_the_defects": 1.3, "by_their_bonds_alone": 0.87, "in_the_pure_crystal": 36}, "3 THz": {"by_the_defects": 8.1, "by_their_bonds_alone": 4.8, "in_the_pure_crystal": 81}, "4 THz": {"by_the_defects": 42, "by_their_bonds_alone": 17, "in_the_pure_crystal": 140}, "6 THz": {"by_the_defects": 150, "by_their_bonds_alone": 79, "in_the_pure_crystal": 280}, "8 THz": {"by_the_defects": 130, "by_their_bonds_alone": 140, "in_the_pure_crystal": 360}, "12 THz": {"by_the_defects": 150, "by_their_bonds_alone": 160, "in_the_pure_crystal": 380}}}, "lowest_resonance": {"frequency_THz": 5.1}, "the_guest's_neighbours": [{"to": "6 O", "distance_Å": 2.05, "stretching_constant_eV_per_Å2": 6.6}, {"to": "2 Al", "distance_Å": 2.18, "stretching_constant_eV_per_Å2": 9.8}], "principal_stiffnesses_against_moving_that_atom_alone_eV_per_Å2": {"Co": [14.5, 14.5, 23.9]}}}, "agreement": "At 300 K, 1e20 of these defects per cm³ lower the mean conductivity by 24% in r²SCAN, 22% in HSE06 and 23% in PBEsol. So the methods agree closely on the added resistivity, whose largest value is 1.06 times the smallest. The lowest resonance is at 5.3 THz in r²SCAN, 5.4 THz in HSE06 and 5.1 THz in PBEsol.", "structure": {"host": {"cell_in_Å": {"r²SCAN": {"a": 4.754, "c": 12.98}, "HSE06": {"a": 4.751, "c": 12.973}, "PBEsol": {"a": 4.773, "c": 13.008}}, "sites_in_r²SCAN": [["Al", "12c", 0.0, 0.0, 0.1482], ["O", "18e", 0.3063, 0.0, 0.25]], "starting_structure": "a measured one from the Crystallography Open Database"}, "the_guest's_place_in_r²SCAN_as_fractions_of_the_cell": [0.667, 0.333, 0.333], "nearby_atoms_in_r²SCAN_in_Å_from_the_guest_with_x_along_a_and_y_in_the_plane_of_a_and_b": [["Co", 0.0, 0.0, 0.0], ["O", 1.71, -0.08, -1.13], ["O", 0.93, 1.43, 1.13], ["O", -1.71, 0.08, 1.13], ["O", 0.78, -1.52, 1.13], ["O", -0.93, -1.43, -1.13], ["O", -0.78, 1.52, -1.13], ["Al", 0.0, 0.0, 2.18], ["Al", 0.0, 0.0, -2.18], ["Al", -0.01, 2.8, 0.24], ["Al", 2.43, -1.39, 0.24], ["Al", -2.43, 1.39, -0.24], ["Al", 0.01, -2.8, -0.24], ["Al", -2.42, -1.4, 0.24], ["Al", 2.42, 1.4, -0.24]]}, "notes": {"on all the methods": ["These values are for this defect alone, spread at random, with no clusters or precipitates. The higher concentrations may be far more than the crystal can dissolve.", "A charged defect comes with free carriers or with other defects that balance its charge, and their own scattering is left out, as is any heat that carriers conduct. For a shallow dopant, the free carriers can scatter more than the dopant does.", "The charge's pull on the ions is included only within the supercell. In 16 tests in r²SCAN, carrying it on to 11 Å by Coulomb's law typically raised the added resistivity by about 10% (from −4 to +21%), so it's probably a little low here, unless other charges screen that pull. The rates at the lowest frequencies typically rose by half, and at most nearly threefold, while some others fell. In 56 more tests it moved the lowest resonance by over 10% in about a tenth, and at most by a factor of two.", "Scattering by the defect's spin, or by its hopping between equivalent distortions, is left out.", "Spin–orbit coupling is left out.", "In r²SCAN, the added resistivity at 1e20 per cm³ changes by 0.3% without the finest mesh of wavevectors, by relaxation times, and by 0.46% if the second neighbours' own force constants come from the strain alone.", "One of the pure crystal's shear moduli can be found from its long waves in two ways, which elasticity requires to agree. As speeds of sound, they differ by 7% in r²SCAN, probably from errors in the supercell's most distant force constants. ", "The pure crystal's own force constants and scattering rates were calculated once beforehand, in 304 core-hours, which the runs below leave out.", "VASP prints its BRMIX warning once in a charged cell's first, rough run, since that starts from neutral atoms' density. That one is harmless."]}, "run_times": ["r²SCAN relaxation in VASP (81 atoms): 606 s on 16 vCPUs (Intel Xeon).", "r²SCAN force constants in VASP (81 atoms): 1,724 s on 16 vCPUs (Intel Xeon).", "the change in the force constants, and the supercell's stability, 4 runs: 1 to 3 s each on 4 vCPUs (AMD EPYC, Intel Xeon).", "r²SCAN relaxation in VASP (161 atoms): 886 s on 32 vCPUs (AMD EPYC).", "r²SCAN force constants in VASP, 3 runs (161 atoms): 959 to 1,813 s each on 32 vCPUs (AMD EPYC, Intel Xeon).", "the T-matrix, and the Boltzmann equation in phono3py, 3 runs: 158 to 173 s each on 16 vCPUs (Intel Xeon).", "the scattering's phase shifts, for any resonances, 3 runs: 62 to 91 s each on 16 vCPUs (AMD EPYC).", "HSE06 relaxation in VASP (81 atoms): 1,158 s on 16 vCPUs (AMD EPYC).", "HSE06 single point, with the orbitals' phases, in VASP (81 atoms): 591 s on 16 vCPUs (Intel Xeon).", "HSE06 force constants in VASP, 3 runs (81 atoms): 2,544 to 2,970 s each on 16 vCPUs (AMD EPYC).", "PBEsol relaxation in VASP (81 atoms): 185 s on 16 vCPUs (Intel Xeon).", "PBEsol force constants in VASP (81 atoms): 752 s on 16 vCPUs (Intel Xeon)."]}